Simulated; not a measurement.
{"formula": "PtCrGeO6", "space_group": "P4_2nm", "property": "refractive index and optical absorption", "method": {"name": "r²SCAN by independent particles, moved to HSE06's gap, without excitons, local fields, phonons or spin–orbit coupling", "program": "dft", "known_error": "We have no test on magnets, and in our tests on 54 other crystals with direct gaps over 1.2 eV, it missed the refractive index measured below the gap by 3% on average."}, "notes": ["HSE06 can hold up moments and open a false gap in a compound that is really a metal, as many with one d electron or a mixed valence are.", "The onsets share the error of HSE06's gap. In our tests on 44 magnetic insulators of 3d metals, HSE06 missed the measured gap, mostly an edge of absorption, by 0.7 eV on average, and was usually too wide.", "Coordinates of k are in the reciprocal axes of the conventional cell.", "The remaining notes are on the crystal's structure and ground state.", "r²SCAN can choose the wrong magnetic order, or give one to a crystal that really has none."], "caution": "Some of these results are doubtful; see the notes after them.", "structure": {"cell": {"a": 4.453, "c": 8.969}, "sites": [["Pt", "2a", 0, 0, 0], ["Cr", "2a", 0, 0, 0.3334], ["Ge", "2a", 0, 0, 0.6653], ["O", "4c", 0.1867, 0.1867, 0.5019], ["O", "4c", 0.1968, 0.1968, 0.8264], ["O", "4c", 0.1996, 0.1996, 0.1728]], "relaxed_in": "r²SCAN", "starting_structure": "a calculated one from the Alexandria database"}, "values": {"refractive_index_at_long_wavelengths": 3.15, "electronic_permittivity": 9.95, "refractive_index_at_589_nm": 1.46, "refractive_index_at_589_nm_by_polarisation": {"across c": 1.12, "along c": 2.26}, "birefringence_at_long_wavelengths": 0.015, "birefringence_at_589_nm": 1.141, "abbe_number": null, "onset_of_direct_absorption_at_1_per_μm_eV": 1.57, "onset_above_band_gap_eV": 0.02, "onset_of_direct_absorption_at_10_per_μm_eV": 1.6, "direct_absorption_at_589_nm_per_μm": 43, "efficiency_of_an_ideal_solar_cell_0.5_μm_thick_by_direct_absorption_percent": 30.5}, "ground_state": {"method": "r²SCAN", "program": "dft", "energy_above_hull_meV_per_atom": 14, "magnetic_order": "ferromagnetic"}, "notes_on_the_results": {"notes": ["Every transition is moved up by 1.41 eV, which makes the least direct gap 1.57 eV, as in HSE06. The band gap in HSE06 is 1.55 eV, and without phonons nothing is absorbed between the two.", "The transition across r²SCAN's least direct gap, at a point near k = (0.5, 0.16, 0.5), is weak: its Kane energy 2|p|²/m is 0.13 eV, as a mean over polarisations (0.12 across c and 0.16 along c). No transition at that point up to 3.0 eV higher has a mean Kane energy of 1 eV. But absorption is strong just above that gap, so the transition across the least direct gap doesn't describe the edge.", "Up to 9 eV, the mean ε₂, smoothed by 0.1 eV, has peaks of 24 at 1.8 eV, 6.4 at 5.4 eV and 8.4 at 7.4 eV.", "Light of 589 nm lies above the direct gap, so the index there is the real part of a complex one, which we haven't tested and which can change fast with the wavelength. The mean index doesn't rise from 656 nm to 486, where it is 3.26 and 2.00, so it has no Abbe number.", "Sunlight (AM1.5G) offers 27.2 mA/cm² above the band gap of 1.55 eV, of which a film 500 nm thick on a mirror, with no reflection at its front, absorbs 26.5. With only the radiative loss of a perfect absorber with that gap, a film's efficiency would be 30.5%. That is as uncertain as the absorption near the edge.", "The shift exceeds the gap that it corrects, so the strength of the absorption near the edge is uncertain. Where that absorption is strong, the index is uncertain too, even at long wavelengths. In a magnet one shift for all transitions is crude, and those within an ion's own shell, which colour many such crystals, are missing. If p, d or f levels of Pt form a band edge, spin–orbit coupling mixes them, which can brighten a weak or forbidden transition, though not one that parity forbids.", "The remaining notes are on the crystal's structure and ground state.", "Without a U, the gap in r²SCAN of a compound with moments on an open d shell can be several times too narrow."]}, "run_times": {"this_property": ["HSE06 single point with band energies (18 atoms, 75 k-points, bands at 10 k-points, spin-polarised): 60 s on 16 vCPUs (AMD EPYC).", "r²SCAN single point with independent-particle optics (18 atoms, 216 k-points, 148 bands, k·p interpolation between the k-points, spin-polarised): 2.2 min on 4 vCPUs (AMD EPYC).", "r²SCAN single point with independent-particle optics (18 atoms, 216 k-points, 1 k-point for the optics, 41 empty bands, spin-polarised): 1.7 min on 4 vCPUs (AMD EPYC).", "Together these used 32 vCPU-minutes."]}}